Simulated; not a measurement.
{"fragment": "Ti(CH3CH(CH3)O)3N", "formula": "TiC9H21NO3", "face": "TiN(100)", "about": "Part of a network of reactions for the thermal atomic layer deposition of TiN on itself. The slab was cut from the crystal at rev-vdW-DF2's lattice (a = 4.230 Å), and is 6.4 Å thick, with its lowest 50% of atoms held and N and Ti outermost. In rev-vdW-DF2 it had the lowest surface energy of 6 endings with the film's own formula, of 6 low-index faces that aren't polar, each in its smallest cell. In rev-vdW-DF2's tests of this slab with Cl, CO and an adatom, a finer k-mesh than the energies' moved an energy of adsorption by up to 0.03 eV (1.4%), a wider cell (where the site was the same) by 0.010 eV (0.5%), and more held layers by 0.12 eV (6.2%), where the percentages are of those energies' mean size. Its low work function can bring the program's warning of density in the vacuum, but 7.5 Å more vacuum moved the energies of NH₃, NH₂ and Br by under 0.001 eV (0.1% of their binding). Vibrations are taken on a rigid slab, so by the reduced mass the stretch of a bond to one of its N, other than H's, can be a quarter or more too low.", "method": "Plane-wave PAW DFT. rev-vdW-DF2 made the structures and vibrations, from starts that learned potentials proposed, and r²SCAN+rVV10, optB88-vdW and RPBE are single points on those structures. optB88-vdW is close kin to rev-vdW-DF2, so their agreement shows little, and RPBE has no dispersion, so it binds large fragments too weakly. A star marks what is adsorbed. Each fragment is alone in its cell on a clean face, where a film that grows is crowded and rough. Energies are electronic, with no zero-point energy unless they say so. The slab is Ti60N60, with its lowest 60 atoms held, in a cell of 1.34 nm² by 25 Å, with a dipole correction. Its k-mesh is 2×2 shifted for structures and 2×2 shifted for energies, which are extrapolated from a Gaussian smearing of 0.2 eV. Each energy had a search for lower electronic states. rev-vdW-DF2's also tested for a magnet, and the other methods have spin only where it found one. Free molecules and solids were relaxed in rev-vdW-DF2 too, in cells and meshes of their own, and each method has one cutoff for them and the slab. Atoms count as bonded within 1.22 times the sum of their covalent radii plus 0.1 Å, and hollows of different stacking aren't told apart. Wavenumbers are with the slab held still, so by the reduced mass the stretch of a bond to one of its atoms is too low, by up to about half where that atom is much the lighter.", "search": "The learned potential PET-MAD relaxed 112 starts, which were made by docking it at random sites. It then tried 96 changes to the lowest. Another learned potential relaxed 144 more starts. DFT relaxed 4 of the proposed structures.", "known_errors": ["Against 9 binding energies of H, O and small molecules on Ru, Rh and Ir, derived from measurements, the mean absolute error was 0.33 eV (29% of the mean size) in rev-vdW-DF2, 0.49 (43%) in r²SCAN+rVV10, 0.33 (29%) in optB88-vdW and 0.29 (25%) in RPBE. In rev-vdW-DF2, all of them were too strong. RPBE's error is mostly that of NH₃ and two alkanes, which it binds too weakly or not at all. In rev-vdW-DF2, 7 differences between them of over 0.2 eV (0.61 on average) were 25% off, and 100% had the right sign. So rev-vdW-DF2 missed our pass mark (0.2 eV and 25%, with differences under 50% off and 85% right in sign). Trends between faces are barely tested. No measured case had a halogen, a precursor or a large ligand, or was on Mo or a compound.", "In all 26 whole reactions that were checked against tabulated enthalpies (of metal halides, carbonyls and RuO₄), all four methods put the way from the gaseous precursor to the film too far uphill, by a mean 1.6 to 1.9 eV a molecule (47% to 57% of the mean size). Their spread doesn't show this error, and how it's shared among the steps is unknown.", "A random 75 early fragments were searched again, about three times as hard and from another seed. In rev-vdW-DF2 that found a state over 0.1 eV lower (3% of a mean formation energy) in 6 of them, by at most 0.8 eV. The larger ones among them had had about 50 to 65 starts on PET-MAD, where later ones have 112."], "formation_energy_eV": {"reaction": "Ti(solid) + 9 CH4(g) + 3 H2O(g) + NH3(g) → Ti(CH3CH(CH3)O)3N* + 12 H2(g)", "rev-vdW-DF2": 0.27, "r²SCAN+rVV10": 0.23, "optB88-vdW": -0.57, "RPBE": 4.93, "range": "5.50 eV, 367% of their mean size (0.84 eV without RPBE)", "signs": "differ"}, "in_rev-vdW-DF2": {"bonded": "Ti to 1 N and 4 Ti; O to 1 Ti (×3); N to 1 Ti", "bonds_to_the_slab_Å": {"Ti1–N(s)": [1.93], "Ti1–Ti(s)": [2.75, 2.94, 2.95, 3.04], "O12–Ti(s)": [2.01], "O23–Ti(s)": [2.09], "O34–Ti(s)": [2.08], "N35–Ti(s)": [1.81]}, "own_bonds_Å": {"C2–C6": 1.53, "C6–C8": 1.53, "Ti1–O12": 2.15, "C6–O12": 1.42, "C13–C17": 1.53, "C17–C19": 1.53, "Ti1–O23": 2.04, "C17–O23": 1.43, "C24–C28": 1.53, "C28–C30": 1.53, "Ti1–O34": 2.04, "C28–O34": 1.43, "Ti1–N35": 1.81}, "bader_charge_e": -1.32, "bader_charges_e": {"Ti1": 1.92, "C2": 0.02, "C6": 0.56, "C8": 0.01, "O12": -1.18, "C13": 0.02, "C17": 0.53, "C19": -0.0, "O23": -1.16, "C24": -0.0, "C28": 0.54, "C30": 0.02, "O34": -1.16, "N35": -1.21}, "work_function_eV": {"clean": 3.18, "with_it": 3.12}, "d_band_centre_of_the_bonded_atoms_when_clean_eV": 0.79, "largest_move_of_a_slab_atom_Å": 0.41, "wavenumbers_cm-1": "35 42 52 55 60 83 88 97 100 149 161 165 189 198 201 216 227 230 236 244 268 273 273 287 288 322 331 356 387 401 403 429 492 501 508 511 513 644 708 814 819 823 887 888 890 896 906 907 935 941 950 1094 1095 1100 1109 1110 1112 1143 1144 1147 1282 1285 1298 1300 1301 1316 1326 1330 1331 1338 1345 1349 1415 1417 1421 1429 1433 1433 1434 1438 1439 1457 1459 1464 2788 2793 2814 2894 2916 2917 2919 2925 2931 2974 2985 2987 2988 2996 2999 3000 3002 3014 3018 3020 3021", "poses_and_their_eV_above_it_on_the_structures_mesh": [["Ti to 1 N and 4 Ti; O to 1 Ti (×3); N to 1 Ti", 0.0], ["Ti to 1 N and 4 Ti; O to 1 Ti (×3); N to 1 Ti", 0.03], ["Ti to 1 N and 3 Ti; O to 1 Ti (×2); N to 1 Ti", 0.44]], "structure_Å": "Ti1 0.00 0.00 1.97; C2 2.85 -2.84 3.36; H3 3.40 -3.05 4.29; H4 3.42 -3.28 2.53; H5 1.86 -3.32 3.42; C6 2.69 -1.34 3.14; H7 2.19 -0.91 4.04; C8 4.04 -0.62 3.01; H9 4.59 -0.65 3.96; H10 4.67 -1.14 2.26; H11 3.88 0.42 2.71; O12 1.85 -1.09 2.03; C13 2.55 3.23 3.32; H14 2.52 4.12 3.97; H15 3.12 2.45 3.84; H16 3.08 3.51 2.40; C17 1.14 2.74 3.01; H18 0.56 3.56 2.54; C19 0.41 2.33 4.29; H20 -0.62 2.02 4.06; H21 0.95 1.49 4.77; H22 0.37 3.16 5.00; O23 1.20 1.65 2.10; C24 -1.77 -1.50 4.31; H25 -2.01 -0.46 4.09; H26 -2.48 -1.89 5.06; H27 -0.75 -1.56 4.75; C28 -1.82 -2.34 3.03; H29 -2.84 -2.25 2.60; C30 -1.52 -3.81 3.32; H31 -2.25 -4.23 4.02; H32 -1.56 -4.40 2.39; H33 -0.51 -3.91 3.76; O34 -0.88 -1.84 2.08; N35 -1.55 0.93 2.02; Ti(s) -1.83 1.10 0.24; Ti(s) 1.24 1.81 0.01; Ti(s) -1.02 -1.95 0.01; Ti(s) 2.01 -1.21 0.03; N(s) 0.08 -0.05 0.04"}, "run_times": ["a search for a fragment's poses with the learned potential PET-MAD (155 atoms): 1,256 s on 16 vCPUs (AMD EPYC).", "relaxations with a learned potential, and not DFT (155 atoms): 46 s on one shared H100.", "rev-vdW-DF2 relaxation of a slab, 5 runs (120 to 155 atoms): 53 to 844 s each on 16 vCPUs (AMD EPYC, Intel Xeon).", "rev-vdW-DF2 single point on a slab, with a search for lower electronic states, 3 runs (120 to 155 atoms): 85 to 949 s each on 16 vCPUs (AMD EPYC, Intel Xeon).", "r²SCAN+rVV10 single point on a slab, with a search for lower electronic states, 2 runs (120 to 155 atoms): 212 to 297 s each on 16 vCPUs (AMD EPYC, Intel Xeon).", "optB88-vdW single point on a slab, with a search for lower electronic states, 2 runs (120 to 155 atoms): 63 to 121 s each on 16 vCPUs (AMD EPYC, Intel Xeon).", "RPBE single point on a slab, with a search for lower electronic states, 2 runs (120 to 155 atoms): 45 s each on 16 vCPUs (AMD EPYC, Intel Xeon).", "rev-vdW-DF2 force constants of an adsorbate by finite differences in the DFT code, 6 runs (155 atoms): 779 to 1,907 s each on 16 vCPUs (AMD EPYC, Intel Xeon)."]}